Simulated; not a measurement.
{"title": "Diffusion of Rh through NbSi₂, by Nb vacancies", "series": ["Guests in NbSi₂, on the Nb site", "Rh in silicides, on a metal's site"], "method": "Plane-wave PAW DFT in our DFT code, in a neutral periodic cell of the ideal crystal, of fixed size, at 0 K, with no zero-point energy or spin–orbit coupling. The learned potentials PET-MAD-S 1.6 and PET-OMat-S 1.0 proposed starting structures, and give none of the values. r²SCAN relaxed them with quicker settings: a 2×2×2 k-mesh, a smearing of 0.2 eV, coarser grids, larger cores for a host's late metals, and plane waves that fade out around 390 eV. r²SCAN's energies are single points at those structures, on a 5×5×5 mesh (interpolated from a coarser one) with that cutoff at 450 eV and a search for lower electronic and magnetic states, and are extrapolated from a smearing of 0.1 eV to none. PBEsol, RPBE and optB86b-vdW gave single points on the coarse mesh, with spin only where r²SCAN has moments and with those structures stretched to each one's own lattice, and take r²SCAN's correction for the mesh.", "search": "As the barrier was high, each potential led a search of its own. In the one that is kept, the potential found 21 forms and tried 115 paths between them. Over both, r²SCAN made 74 relaxations, screened the saddles that could matter by single points, and made 62 climbing-image elastic bands, from bent starts. No saddle's vibrations were calculated. The search allows one vacancy, within 5.9 Å of the guest, and at most one host atom on a wrong site, so it leaves out clusters of vacancies. This is diffusion through the perfect lattice, while in a real film grain boundaries are often much faster.", "definitions": "The migration barrier is the highest saddle of the lowest path found on which the guest can travel without end, over the defect's lowest form. The pair has to travel as a whole, so the vacancy must also get round the guest, or leave it and come back. A binding energy is positive where the two attract. The activation energies are the highest saddle over the lone guest on its site, with and without the cost of making the vacancy, and hold at low temperature while few guests are paired. But where a vacancy costs less than the binding energy, most guests on these sites are paired in equilibrium, so the one with equilibrium vacancies counts from the pair, and equals the migration barrier. Clusters aren't allowed for. A guest that prefers another sort of site has to pay that difference too. A removed host atom goes to a reservoir at either of two limits. Each is where the host meets that pure element (body-centred cubic Nb; diamond-cubic Si) or, if that comes first, where the other element's vacancies cost nothing. Each method has its own limits, which are named as in r²SCAN. These are outer bounds, which ignore antisites, the host's other compounds and any that the guest would form. A relaxation volume is by how much the defect would swell the crystal at a fixed shape (which the bulk modulus also assumes), and directions are on the conventional cell's three axes.", "known_errors": "Against measurements, the main method's activation energies with equilibrium vacancies, taken at a pure element's chemical potential or midway between the two and not at these records' narrower limits, were 51% off on average (2.25 eV, and at worst 101% too high, for Mo in MoSi₂) for 10 cases in TiC, ZrC, NbC, NiAl, MoSi₂, TiSi₂, CoSi₂ and TiN, and 9 were too high. That misses our mark for the values. The other functionals erred alike. The cell's size and the search's limits explain a part. The rest, which wasn't tested, is probably that real samples are off stoichiometry, and diffuse by clusters of defects or along boundaries. So diffusion in a real film may be many decades faster. The barrier wasn't checked apart from the other terms. In tests, a final mesh 1.6 times as dense moved 9 barriers by 0.01 eV on average (0.4% of their size, and 0.03 eV at most), and 21 vacancies' formation energies by 0.03 eV on average (1.4% of their size, and 0.13 eV at most). Cells of twice the size moved 14 barriers by 0.09 eV on average (3.0% of their size, and 0.39 eV at most), and 12 vacancies' formation energies by 0.07 eV on average (2.3% of their size, and 0.29 eV at most). VASP in our DFT code's place moved 7 barriers by 0.01 eV on average (0.3% of their size, and 0.02 eV at most), and 4 vacancies' formation energies by 0.01 eV on average (0.3% of their size, and 0.02 eV at most). The search can miss a lower path or form. Of 53 routes that a test searched again, twice as hard and with other potentials, 4 ended with a saddle or a resting form over 0.1 eV lower, and 2 with one that much higher, by up to 23% of the barrier. Binding energies are less sure in proportion. The denser mesh moved 7 of them by 0.03 eV on average (9% of their size, and 0.06 eV at most), and the larger cells moved 10 by 0.04 eV (10%, and 0.14 eV at most).", "doubts": ["Some of these results are doubtful; see the notes after them."], "host": {"name": "NbSi₂", "structure": "CrSi₂ type", "space_group": "P6_222 (180)", "r²SCAN lattice constants, Å": [4.795, 4.795, 6.582], "r²SCAN bulk modulus, GPa": 185, "supercell": "162 sites, at least 13.16 Å from their images", "formation energy, eV per atom": {"r²SCAN": -0.54, "PBEsol": -0.66, "RPBE": -0.53, "optB86b-vdW": -0.53}, "r²SCAN mean Bader charges, e": {"Nb": 0.9, "Si": -0.45}, "r²SCAN chemical potentials, in eV from the pure elements'": {"Nb-rich": {"Nb": 0.0, "Si": -0.8}, "Si-rich": {"Nb": -1.61, "Si": 0.0}}}, "values": {"migration barrier, eV": {"r²SCAN": 4.92, "PBEsol": 4.97, "RPBE": 4.66, "optB86b-vdW": 4.73}, "vacancy's formation energy, eV": {"against pure Nb": {"r²SCAN": 3.97, "PBEsol": 3.84, "RPBE": 3.58, "optB86b-vdW": 3.65}, "Nb-rich": {"r²SCAN": 3.97, "PBEsol": 3.84, "RPBE": 3.58, "optB86b-vdW": 3.65}, "Si-rich": {"r²SCAN": 2.36, "PBEsol": 1.87, "RPBE": 2.0, "optB86b-vdW": 2.05}}, "activation energy with equilibrium vacancies, eV": {"Nb-rich": {"r²SCAN": 8.52, "PBEsol": 8.5, "RPBE": 7.93, "optB86b-vdW": 8.07}, "Si-rich": {"r²SCAN": 6.91, "PBEsol": 6.52, "RPBE": 6.35, "optB86b-vdW": 6.47}}, "binding energy of the lowest pair, eV": {"r²SCAN": 0.37, "PBEsol": 0.31, "RPBE": 0.3, "optB86b-vdW": 0.31}, "activation energy at a fixed concentration of vacancies, eV": {"r²SCAN": 4.55, "PBEsol": 4.65, "RPBE": 4.35, "optB86b-vdW": 4.42}, "r²SCAN binding energy of a pair 4.7 Å apart, partly with the quicker settings, eV": -0.02, "the path's highest hop that moves the guest": {"in which": "the guest moves 3.11 Å", "its top over the lowest pair, eV": {"r²SCAN": 4.59, "PBEsol": 4.51, "RPBE": 4.2, "optB86b-vdW": 4.3}}, "directions": "That barrier is for travel in all three dimensions.", "agreement": "r²SCAN, PBEsol, RPBE and optB86b-vdW put the migration barrier from 4.66 to 4.97 eV, a spread of 6% of r²SCAN's value."}, "rates": {"about": "Each is log₁₀ of a rate in s⁻¹, as ν exp(−E/kT) with that functional's energy. ν is 4.9 THz, the frequency in a sine-shaped well of the limiting hop's r²SCAN height, length and mass. That leaves out the entropy and the number of equivalent hops, which can add two or more decades, and an error of 0.1 eV is 0.75 decades at 400 °C.", "one pair's passages over the highest saddle": {"100 °C": {"r²SCAN": -53.8, "PBEsol": -54.4, "RPBE": -50.2, "optB86b-vdW": -51.2}, "400 °C": {"r²SCAN": -24.1, "PBEsol": -24.5, "RPBE": -22.2, "optB86b-vdW": -22.7}, "800 °C": {"r²SCAN": -10.4, "PBEsol": -10.6, "RPBE": -9.2, "optB86b-vdW": -9.5}}}, "the lowest form, in r²SCAN": {"form": "The guest is on a site of Nb, 0.1 Å from its centre. Empty site: Nb (3.2 Å from the guest).", "guest's nearest atoms' distances, Å": {"Si": [2.55, 2.56, 2.6, 2.63, 2.68, 2.68, 2.69, 2.78, 2.8, 3.03], "Nb": [3.2, 3.27]}, "guest's Bader charge, e": -0.73, "guest's Bader volume, Å³": 17.6, "guest's moment, μB": 0.0, "relaxation volume, Å³": -9.8, "atoms around the guest (x y z from it, Å)": "Si 1.23 0.54 2.17; Si -1.25 -0.66 2.14; Si -1.26 0.53 -2.21; Si 1.20 -0.74 -2.22; Si -0.09 2.68 0.02; Si 2.38 1.24 -0.04; Si -2.32 1.35 0.07; Si 2.38 -1.44 -0.01; Si -2.41 -1.43 -0.05; Si -0.02 -3.03 -0.03; Nb 1.19 1.98 -2.22; Nb 1.18 -2.16 2.16; Nb -1.21 -2.17 -2.22"}, "the highest saddle, in r²SCAN": {"on a hop in which": "an atom of Nb moves 3.27 Å", "that atom's nearest atoms' distances, Å": {"Si": [2.4, 2.41, 2.53, 2.64, 2.69, 2.84]}, "guest's nearest atoms' distances, Å": {"Si": [2.5, 2.53, 2.56, 2.56, 2.57, 2.68, 2.68, 2.78, 2.94, 3.18], "Nb": [3.07, 3.24]}, "guest's Bader charge, e": -0.74, "guest's Bader volume, Å³": 17.2, "guest's moment, μB": 0.0, "relaxation volume, Å³": -1.0, "atoms around the guest (x y z from it, Å)": "Si -2.27 1.01 -0.31; Si 1.10 -0.46 -2.23; Si -1.41 -0.32 2.11; Si 2.28 -1.17 0.01; Si 1.12 0.78 2.18; Si 2.20 1.53 -0.02; Si -0.14 -2.68 -0.02; Si -1.21 0.78 -2.38; Si -2.62 -1.34 -0.05; Nb 1.05 -1.88 2.19; Si -0.29 3.17 0.00; Nb -1.35 -1.90 -2.24; Nb 1.03 2.28 -2.20"}, "path": {"about": "Energies here are r²SCAN's with the quicker settings, over form A, which is the lowest with the final ones. These hops can be repeated without end, and each round advances the guest by 4.39 Å along [0 0 1] on average.", "forms": {"A": {"energy, eV": 0.0, "form": "The guest is on a site of Nb, 0.1 Å from its centre. Empty site: Nb (3.2 Å from the guest)."}, "B": {"energy, eV": 0.28, "form": "The guest is on a site of Nb, 0.08 Å from its centre. Empty site: Nb (4.9 Å from the guest)."}, "C": {"energy, eV": 0.39, "form": "The guest is on a site of Nb, 0.13 Å from its centre. Empty site: Nb (4.8 Å from the guest)."}, "D": {"energy, eV": 3.49, "form": "The guest is on a site of Si, 0.69 Å from its centre. Empty or shared sites: Nb (2.1 Å from the guest), Nb (3.2 Å from the guest). An atom of Si lies off the sites, 2.32 Å from the guest."}, "E": {"energy, eV": 3.37, "form": "The guest is on a site of Si, 0.46 Å from its centre. Empty or shared sites: Nb (2.3 Å from the guest), Nb (2.8 Å from the guest). An atom of Si lies off the sites, 2.31 Å from the guest."}, "F": {"energy, eV": 3.75, "form": "The guest lies off the sites, 0.89 Å from the nearest. Empty or shared sites: Si (0.9 Å from the guest), Nb (3.0 Å from the guest). An atom of Si (2.4 Å from the guest) stands on a site of Nb."}, "G": {"energy, eV": 2.42, "form": "The guest is on a site of Nb, 0.14 Å from its centre. Empty or shared site: Si (2.7 Å from the guest). An atom of Si (5.1 Å from the guest) stands on a site of Nb."}}, "hops": [{"from": "A", "to": "A", "in which": "the guest moves 3.11 Å", "top, eV": 3.15}, {"from": "A", "to": "B", "in which": "an atom of Nb moves 3.27 Å", "top, eV": 4.95}, {"from": "B", "to": "C", "in which": "an atom of Nb moves 3.3 Å", "top, eV": 4.95}, {"from": "C", "to": "D", "in which": "the guest moves 2.24 Å and an atom of Si moves 1.52 Å", "top, eV": 3.85}, {"from": "D", "to": "E", "in which": "an atom of Si moves 0.97 Å and the guest moves 0.95 Å", "top, eV": 3.57}, {"from": "E", "to": "F", "in which": "an atom of Si moves 2.74 Å and an atom of Si moves 2.64 Å", "top, eV": 4.4}, {"from": "F", "to": "G", "in which": "the guest moves 3.11 Å", "top, eV": 4.54}, {"from": "G", "to": "C", "in which": "an atom of Si moves 3.04 Å", "top, eV": 2.53}, {"from": "C", "to": "B", "in which": "an atom of Nb moves 3.3 Å", "top, eV": 4.95}, {"from": "B", "to": "A", "in which": "an atom of Nb moves 3.27 Å", "top, eV": 4.95}]}, "notes_on_the_results": {"doubts": ["A host atom's hop limits the path, and atoms can take wrong sites well under its top. Cycles with two host atoms on wrong sites weren't tried, so the barrier is an upper bound."]}, "run_times": ["r²SCAN relaxation of the perfect supercell, in our DFT code (162 atoms): 75 s on 16 vCPUs (AMD EPYC).", "r²SCAN single points at the full cutoff, on the fine mesh with a search for lower electronic states, and on the coarse mesh, in our DFT code, 7 runs (161 to 162 atoms): 37 to 44 s each on one H100.", "single points in PBEsol, RPBE, optB86b-vdW, in our DFT code, 4 runs (161 to 162 atoms): 11 to 27 s each on one H100.", "relaxations of a reference crystal or molecule in each functional, in our DFT code, 8 runs (1 to 9 atoms): 4 to 49 s each on 8 vCPUs (AMD EPYC, AMD EPYC 9755).", "a search for forms and paths with the learned potential PET-OMat-S 1.0, which only proposes structures (161 atoms): 1,682 s on 8 vCPUs (Intel Xeon).", "a stretch of the search for the lowest path, which is many r²SCAN relaxations and elastic bands, in our DFT code, 2 runs (161 atoms): 1,113 to 1,550 s each on one H100.", "a search for forms and paths with the learned potential PET-MAD-S 1.6, which only proposes structures (161 atoms): 2,638 s on 8 vCPUs (Intel Xeon).", "a search for single sites' forms with the learned potential PET-OMat-S 1.0, which only proposes structures, 2 runs (161 to 162 atoms): 77 to 411 s each on 4 vCPUs (AMD EPYC).", "r²SCAN relaxations of one site, in our DFT code, 2 runs (161 to 162 atoms): 396 to 546 s each on 8 vCPUs (AMD EPYC, AMD EPYC 9755)."]}